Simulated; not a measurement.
{"formula": "SrRuGa2", "space_group": "R-3m", "property": "Mössbauer parameters", "of": {"nucleus": "99Ru"}, "method": {"name": "r²SCAN", "program": "dft", "known_error": "In our tests its isomer shifts missed 11 measured ones by 0.06 mm/s on average, of a range of 1.9."}, "notes": ["The parameters are for atoms at rest. Velocities are for the γ ray of 89.4 keV. The coupling is eQVzz, for the excited level's tabulated quadrupole moment Q of +231 mb (Stone, IAEA, INDC(NDS)-0833, 2021).", "The isomer shift is against Ru metal, from the density at the nucleus by a straight line that is fitted to the measured shifts of 11 sites. Four of those are complex ions, which we calculated in salts of our own choice. We haven't compared this nucleus's calculated couplings with measured ones."], "values": {"sites": {"Ru": {"isomer_shift_mm_per_s": -0.35, "quadrupole_coupling_mm_per_s": 0.18, "Vzz_1e21_V_per_m2": 2.39, "asymmetry": 0, "Vzz_axis": "along c"}}}, "structure": {"cell": {"a": 4.252, "c": 16.804}, "sites": [["Sr", "3a", 0, 0, 0], ["Ru", "3b", 0, 0, 0.5], ["Ga", "6c", 0, 0, 0.2021]], "relaxed_in": "r²SCAN", "starting_structure": "a calculated one from the Alexandria database"}, "ground_state": {"method": "r²SCAN", "program": "dft", "energy_above_hull_meV_per_atom": 58, "magnetic_order": "none"}, "notes_on_the_results": {"notes": ["By Löwdin's projections, Ru's d orbitals hold 7.58 electrons, and dxy + dx²−y² − (dxz + dyz)/2 − dz² is −0.11, with z along the axis of Vzz. These counts move charge from anions to cations, so they compare only between sites with like neighbours, and to about 0.03 electron. A positive imbalance makes Vzz more positive, but uneven p orbitals, which aren't counted, often outweigh it."]}, "run_times": {"this_property": ["r²SCAN single point with electric field gradients, 2 runs (4 atoms): 5 s (5,324 k-points) and 19 s (12,544 k-points) on 16 vCPUs (AMD EPYC).", "r²SCAN single point (4 atoms, 2,560 k-points): 22 s on 4 vCPUs (AMD EPYC).", "Together these used 7.9 vCPU-minutes."]}}